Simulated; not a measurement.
{"formula": "Co(C2H8N2)(C2O4)", "space_group": "P-1", "property": "electric field gradients and quadrupole couplings", "method": {"name": "r²SCAN+rVV10", "program": "dft", "known_error": "In our tests on 74 crystals, none a known magnet or with a U, 83 quadrupole couplings lay typically 10% from the measured ones, but small ones can be far off, and in four salts with nearly degenerate d orbitals Fe's Mössbauer splittings were mostly 1.6 to 3 times too large."}, "notes": ["The gradients are for atoms at rest. Vzz is the tensor's principal value of largest size. A coupling is the size of eQVzz/h, for the isotope's tabulated quadrupole moment Q (Stone, IAEA, INDC(NDS)-0833, 2021). A site's number counts its element's sites in the structure's order.", "The gradients are those of the magnetic state, whose order, uneven filling of the orbitals or slight distortion can give a site a gradient or an asymmetry that the structure's symmetry forbids. Where it makes a site's atoms differ, the largest is given. An NQR line leaves out the hyperfine field of that order, which would split it.", "Our tests had no ²H, and no ¹⁴N in a molecule. Where water or a CH₃, NH₃ or NH₄ group turns, a measured coupling is an average, and can be far smaller.", "The remaining notes are on the crystal's structure and ground state.", "Without a U, the gap in r²SCAN+rVV10 of a compound with moments on an open d shell can be several times too narrow.", "r²SCAN+rVV10 can choose the wrong magnetic order, or give one to a crystal that really has none."], "caution": "Some of these results are doubtful; see the notes after them.", "structure": {"cell": {"a": 5.409, "b": 5.468, "c": 5.745, "alpha": 105.33, "beta": 94.31, "gamma": 101.52}, "sites": [["N", "2i", 0.3023, 0.1369, 0.2997], ["H", "2i", 0.2245, 0.8592, 0.4902], ["H", "2i", 0.2514, 0.2725, 0.4353], ["H", "2i", 0.4218, 0.7884, 0.2599], ["H", "2i", 0.4575, 0.2323, 0.2418], ["Co", "1a", 0, 0, 0], ["C", "2i", 0.0974, 0.493, 0.9083], ["C", "2i", 0.3817, 0.9427, 0.4061], ["O", "2i", 0.1632, 0.6895, 0.8332], ["O", "2i", 0.1752, 0.2869, 0.847]], "relaxed_in": "r²SCAN+rVV10", "starting_structure": "a measured one from the Crystallography Open Database"}, "values": {"sites": {"N": {"Vzz_1e21_V_per_m2": -6.79, "asymmetry": 0.32, "isotope": "14N", "quadrupole_coupling_size_MHz": 3.35, "highest_NQR_line_MHz": 2.78}, "H1": {"Vzz_1e21_V_per_m2": 2.72, "asymmetry": 0.05, "isotope": "2H", "quadrupole_coupling_size_MHz": 0.188, "highest_NQR_line_MHz": 0.143}, "H2": {"Vzz_1e21_V_per_m2": 3.45, "asymmetry": 0.09, "isotope": "2H", "quadrupole_coupling_size_MHz": 0.238, "highest_NQR_line_MHz": 0.184}, "H3": {"Vzz_1e21_V_per_m2": 2.69, "asymmetry": 0.05, "isotope": "2H", "quadrupole_coupling_size_MHz": 0.186, "highest_NQR_line_MHz": 0.142}, "H4": {"Vzz_1e21_V_per_m2": 3.24, "asymmetry": 0.1, "isotope": "2H", "quadrupole_coupling_size_MHz": 0.224, "highest_NQR_line_MHz": 0.174}, "Co": {"Vzz_1e21_V_per_m2": -9.89, "asymmetry": 0.93, "Vzz_axis": "along b", "isotope": "59Co", "quadrupole_coupling_size_MHz": 100, "highest_NQR_line_MHz": 19.5}, "C1": {"Vzz_1e21_V_per_m2": 3.57, "asymmetry": 0.28}, "C2": {"Vzz_1e21_V_per_m2": 2.7, "asymmetry": 0.37}, "O1": {"Vzz_1e21_V_per_m2": -11.0, "asymmetry": 0.65, "isotope": "17O", "quadrupole_coupling_size_MHz": 6.83, "highest_NQR_line_MHz": 1.92}, "O2": {"Vzz_1e21_V_per_m2": -11.4, "asymmetry": 0.58, "isotope": "17O", "quadrupole_coupling_size_MHz": 7.03, "highest_NQR_line_MHz": 1.99}}}, "ground_state": {"method": "r²SCAN+rVV10", "program": "dft", "energy_above_hull_meV_per_atom": 104, "magnetic_order": "antiferromagnetic"}, "notes_on_the_results": {"notes": ["By Löwdin's projections, Co's d orbitals hold 7.28 electrons, and dxy + dx²−y² − (dxz + dyz)/2 − dz² is −0.36, with z along the axis of Vzz. These counts move charge from anions to cations, so they compare only between sites with like neighbours, and to about 0.03 electron. A positive imbalance makes Vzz more positive, but uneven p orbitals, which aren't counted, often outweigh it.", "Where the asymmetry is near 1, Vzz's sign and axis say little.", "The remaining notes are on the crystal's structure and ground state.", "The crystal's relaxation began in space group C2/m with 19 atoms in the primitive cell, and didn't keep that symmetry."]}, "run_times": {"this_property": ["r²SCAN+rVV10 single point with electric field gradients (38 atoms, 140 k-points, spin-polarised): 1.8 min on 16 vCPUs (AMD EPYC).", "r²SCAN+rVV10 single point (38 atoms, 140 k-points, spin-polarised): 2.4 min on 16 vCPUs (AMD EPYC).", "Together these used 67 vCPU-minutes."]}}